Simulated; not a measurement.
{"formula": "VRh2Ir", "space_group": "Ama2", "property": "optical response and colour of a metal", "method": {"name": "r²SCAN", "program": "dft", "known_error": "In our tests on 21 metals, its reflectance near 633 nm missed the measured one by 4 percentage points in the median, but by 19 to 28 in copper, TiN and AuAl₂, and in an earlier test by 38 in VN."}, "notes": ["The spectrum is that of independent particles, without local fields or spin–orbit coupling. The free electrons' damping isn't calculated, but taken as 0.1 eV. The transitions between bands are smeared by 0.1 eV, and their lifetimes, which would smooth peaks and dips, are left out.", "A reflectance is a flat surface's at normal incidence, and the colour is that of its mirror reflection in daylight. They and ε are means over polarisations. The film is free-standing and has that mean ε, and the sunlight is AM1.5G. The sphere is far smaller than the wavelength, and a value for a range is a mean over photon energy.", "The lowest plasmon is taken as the first energy at which ε₁ rises through zero with an ε₂ under 2, or under 5 if that zero is sharp. The strongest peak of energy loss can lie far higher. Over 8 eV ε₁ often grazes zero, so the plasmon can be many eV wide, and another zero could have counted. Its energy hasn't been tested against measurement."], "values": {"unscreened_plasma_energy_of_free_electrons_eV": 4.92, "least_unscreened_plasma_energy_over_polarisations_eV": 4.81, "polarisation_of_plasmon_and_onset": "none, as they are those of the mean ε", "lowest_plasmon_eV": 10.53, "interband_onset_eV": null, "reflectance_percent": {"450 nm": 72, "550 nm": 72, "633 nm": 69, "650 nm": 68}, "permittivity_at_633_nm": {"ε1": 7.4, "ε2": 64}, "interband_ε2": {"0.5 eV": 60, "0.75 eV": 47, "1 eV": 39, "1.25 eV": 45, "1.5 eV": 58, "2 eV": 64, "3 eV": 30, "5 eV": 8.4}, "colour_CIELAB": {"L*": 88, "a*": -1, "b*": -1, "C*": 1}, "sunlight_absorbed_by_an_opaque_piece_percent": 32, "daylight_through_a_10_nm_film_percent": 5, "width_of_hyperbolic_range_eV": 0.0, "absorption_of_a_small_sphere_in_water_um2_per_um3": {"400 to 700 nm": 5.3, "700 to 1350 nm": 2.1}, "mean_interband_ε2_from_800_to_2500_nm": 48}, "structure": {"cell": {"a": 4.297, "b": 9.327, "c": 5.402}, "sites": [["V", "4b", 0.25, 0.1658, 0], ["Rh", "4b", 0.25, 0.1674, 0.5012], ["Rh", "4b", 0.25, 0.4164, 0.2509], ["Ir", "4b", 0.25, 0.4159, 0.7492]], "relaxed_in": "r²SCAN", "starting_structure": "a calculated one from the Open Quantum Materials Database"}, "ground_state": {"method": "r²SCAN", "program": "dft", "energy_above_hull_meV_per_atom": 0, "magnetic_order": "none"}, "notes_on_the_results": {"notes": ["The free electrons' plasma energy is 4.92 eV (5.1 along a, 4.8 along b and 4.9 along c). The mean ε₁ first rises through zero at 0.76 eV, but with an ε₂ of 53 that is too damped to count as a plasmon. The lowest zero that is sharp, or has little loss, is the plasmon at 10.53 eV.", "Up to 8 eV, the mean ε₂ of the transitions between bands has a local peak of 64 at 1.9 eV. It is already over 1 at 0.3 eV, the lowest energy that is looked at, so no onset is given. A clear window, in which it stays under 1 just above the plasmon, is looked for only where the plasmon lies under 5 eV.", "At 633 nm, by axis, ε is −1.7 + 75i along a, 12 + 59i along b and 12 + 59i along c. Depending on the polarisation, it reflects 73% along a, 67% along b and 67% along c, a contrast of 5 points by the unrounded values.", "The absorption of a small sphere of it in water has no strong, clear peak between 0.5 and 5 eV, but rises to 45 μm² per μm³ by 5 eV. The sphere's plasmon needs ε₁ near −3.5 and a small ε₂.", "From 1.95 eV to 2.18 eV, ε₁ is negative for one polarisation and positive for another, and that is the widest of several such stretches. But to count as hyperbolic it has to be larger in size than ε₂ in both, and no such range is 0.05 eV wide. Within that stretch it comes nearest at 2.06 eV, where ε is −9.5 + 69i along a, 6.9 + 60i along b and 8.2 + 61i along c."]}, "run_times": {"this_property": ["r²SCAN single point with independent-particle optics (8 atoms, 576 k-points, 144-point k-mesh for the optics, 140 bands, k·p interpolation between the k-points): 2.0 min on 4 vCPUs (AMD EPYC)."]}}